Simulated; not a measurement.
{"step": "CHCHCHCHC* + O* → CCHCHCHC* + OH*", "face": "Ir(111)", "about": "Part of a network of reactions for the thermal atomic layer deposition of Ir on itself. The slab was cut from the crystal at rev-vdW-DF2's lattice (a = 3.859 Å), and is 11.1 Å thick, with its lowest 67% of atoms held. In rev-vdW-DF2's tests of this slab with Cl, CO and an adatom, a finer k-mesh than the energies' moved an energy of adsorption by up to 0.02 eV (1.0%), a wider cell (where the site was the same) by 0.05 eV (2.3%), and more held layers by 0.06 eV (2.9%), where the percentages are of those energies' mean size.", "method": "Plane-wave PAW DFT in our DFT code. rev-vdW-DF2 made the structures and vibrations, from starts that learned potentials proposed, and r²SCAN+rVV10, optB88-vdW and RPBE are single points on those structures. optB88-vdW is close kin to rev-vdW-DF2, so their agreement shows little, and RPBE has no dispersion, so it binds large fragments too weakly. A star marks what is adsorbed. Each fragment is alone in its cell on a clean face, where a film that grows is crowded and rough. Energies are electronic, with no zero-point energy unless they say so. The slab is Ir96, with its lowest 64 atoms held, in a cell of 1.03 nm² by 30 Å, with a dipole correction. Its k-mesh is 2×2 shifted for structures and 3×3 shifted for energies, which are extrapolated from a Gaussian smearing of 0.2 eV. Each energy had a search for lower electronic states. rev-vdW-DF2's also tested for a magnet, and the other methods have spin only where it found one. Wavenumbers are with the slab held still, so by the reduced mass the stretch of a bond to one of its atoms is too low, by up to about half where that atom is much the lighter. Reactants and products are each at their lowest found, and apart, from runs that aren't among those timed here. Atoms count as bonded within 1.22 times the sum of their covalent radii plus 0.1 Å, and hollows of different stacking aren't told apart.", "search": "The learned potential PET-MAD began 18 scans and 40 guesses with the bonds half made, and refined the lowest, which it also tried at 24 other places. Another learned potential climbed from 32 copies of the lowest tops. DFT tried 4 of the lowest paths, and a lower one may exist. Moves between sites and conformers are taken to be faster than the step. One calculator jumped between all these structures, which is the likely cause of any warning on its trajectory's energy.", "known_errors": ["Against 15 barriers of small molecules on Ru, Rh, Ir and NiAl, derived from measurements (three are those of functionals that match molecular beams, one of them RPBE), the mean absolute error was 0.41 eV (46% of the mean size) in rev-vdW-DF2, 0.50 (55%) in r²SCAN+rVV10, 0.35 (39%) in optB88-vdW and 0.16 (18%) in RPBE. On average rev-vdW-DF2 put the 7 from the gas 0.56 eV (77%) too low, the 5 splittings on the surface 0.29 eV (31%) too low and the 3 recombinations 0.28 eV (22%) too high. In rev-vdW-DF2, 29 differences between them of over 0.2 eV (0.87 on average) were 58% off, and 86% had the right sign. So rev-vdW-DF2 missed our pass mark (0.2 eV and 25%, with differences under 50% off and 85% right in sign). RPBE met it. Trends between faces are barely tested. No measured case had a halogen, a precursor or a large ligand, or was on Mo or a silicide.", "A random 162 steps were searched again on PET-MAD alone, about three times as hard and from another seed. In rev-vdW-DF2 its top was over 0.1 eV lower (about 14% of a typical barrier) in 24, and that much higher in 11. Only 10 of the lower ones were converged saddles that lead to the products, and those were at most 0.5 eV lower.", "As a test of the program alone, VASP made r²SCAN+rVV10 single points on the same structures for 1099 steps of smaller fragments without spin. Its barriers differed from our DFT code's by a mean 0.004 eV (0.6% of their mean size), and by at most 0.03."], "outcome": "The top is a saddle that was converged on DFT's forces, with a negative curvature along its mode. DFT relaxations from its two sides gave the structures before and after it. Those could stop at 0.05 eV/Å, so either may be a shelf and no true minimum.", "top_above_the_reactants_eV": {"rev-vdW-DF2": 1.48, "r²SCAN+rVV10": 1.63, "optB88-vdW": 1.5, "RPBE": 1.41, "range": "0.22 eV, 15% of their mean size (0.15 eV without RPBE)"}, "reaction_energy_eV": {"rev-vdW-DF2": 0.09, "r²SCAN+rVV10": 0.08, "optB88-vdW": 0.05, "RPBE": -0.05, "range": "0.14 eV, of values near zero (0.04 eV without RPBE)", "signs": "differ, but only by RPBE's"}, "rates": {"about": "By transition-state theory, at kT/h over the highest in free energy of the top and the two sides, with no tunnelling, diffusion or count of equivalent paths. Where two fragments meet, a constant is per site, and is to be multiplied by both coverages. The adsorbate's atoms vibrate harmonically on a rigid slab, with imaginary modes and those under 50 cm⁻¹ raised to that, which understates the entropy of what is loosely bound.", "°C": [200, 300, 400], "forward": {"rev-vdW-DF2_zero_point_change_to_the_top_eV": -0.14, "rev-vdW-DF2_prefactor_over_the_top_at_300_°C_per_s": "1.5e+13", "log10_rate_constant_per_s": {"rev-vdW-DF2": [-1.1, 1.4, 3.2], "r²SCAN+rVV10": [-2.7, 0.1, 2.1], "optB88-vdW": [-1.3, 1.3, 3.1], "RPBE": [-0.4, 2.1, 3.8], "range": [2.3, 2.0, 1.7], "range_without_RPBE": [1.6, 1.3, 1.1]}}, "backward": {"rev-vdW-DF2_zero_point_change_to_the_top_eV": -0.13, "rev-vdW-DF2_prefactor_over_the_top_at_300_°C_per_s": "8.6e+11", "log10_rate_constant_per_s": {"rev-vdW-DF2": [-1.5, 0.8, 2.5], "r²SCAN+rVV10": [-3.2, -0.5, 1.3], "optB88-vdW": [-2.1, 0.3, 2.0], "RPBE": [-2.3, 0.2, 1.9], "range": [1.7, 1.3, 1.2], "range_without_RPBE": [1.7, 1.3, 1.2]}}}, "in_rev-vdW-DF2": {"apart": {"CHCHCHCHC*": "C to 3 Ir; C to 1 Ir (×3); C to 2 Ir", "O*": "O to 3 Ir", "CCHCHCHC*": "C to 3 Ir (×2)", "OH*": "O to 2 Ir"}, "along_the_path": {"before": {"eV_against_the_top_on_the_structures_mesh": -0.41, "parting_C8–H9_Å": 1.1, "forming_H9–O10_Å": 2.16, "bonded": "C to 3 Ir; C to 1 Ir (×3); C to 2 Ir; O to 1 Ir"}, "top": {"eV_against_the_top_on_the_structures_mesh": 0.0, "parting_C8–H9_Å": 1.3, "forming_H9–O10_Å": 1.31, "bonded": "C to 3 Ir; C to 1 Ir (×3); C to 2 Ir; O to 1 Ir"}, "after": {"eV_against_the_top_on_the_structures_mesh": -1.29, "parting_C8–H9_Å": 3.02, "forming_H9–O10_Å": 0.98, "bonded": "C to 3 Ir (×2); O to 1 Ir"}}, "at_the_top": {"bonds_to_the_slab_Å": {"C1–Ir(s)": [2.0, 2.0, 2.1], "C2–Ir(s)": [2.18], "C4–Ir(s)": [2.33], "C6–Ir(s)": [2.19], "C8–Ir(s)": [2.04, 2.07], "O10–Ir(s)": [1.85]}, "own_bonds_Å": {"C1–C2": 1.43, "C2–C4": 1.47, "C4–C6": 1.43, "C6–C8": 1.45, "C8–H9": 1.3}, "bader_charge_e": -1.05, "bader_charges_e": {"C1": -0.37, "C2": -0.05, "C4": -0.05, "C6": -0.07, "C8": -0.36, "O10": -0.73}, "work_function_eV": {"clean": 5.75, "with_it": 5.08}, "d_band_centre_of_the_bonded_atoms_when_clean_eV": -2.13, "largest_move_of_a_slab_atom_Å": 0.27, "wavenumbers_cm-1": "1377i 151 193 232 298 333 426 447 476 522 531 591 605 675 793 818 842 889 907 935 1070 1154 1164 1306 1340 1378 1423 3039 3056 3071", "structure_Å": "C1 0.00 0.00 1.29; C2 -1.13 -0.33 2.11; H3 -1.11 -1.20 2.77; C4 -2.20 0.65 2.33; H5 -3.07 0.28 2.89; C6 -2.06 2.07 2.22; H7 -2.75 2.70 2.80; C8 -0.92 2.70 1.60; H9 0.09 3.34 2.14; O10 1.23 3.95 1.97; Ir(s) -1.42 -0.87 0.02; Ir(s) 1.39 -0.83 0.12; Ir(s) 0.03 1.62 0.11; Ir(s) -2.82 1.52 0.25; Ir(s) -1.38 3.96 0.06; Ir(s) 1.43 3.94 0.13"}}, "run_times": ["a search for a fragment's poses with the learned potential PET-MAD (105 atoms): 768 s on 16 vCPUs (AMD EPYC).", "a search for a step's saddles with the learned potential PET-MAD (106 atoms): 3,811 s on 16 vCPUs (AMD EPYC).", "rev-vdW-DF2 search for a saddle and its ends in our DFT code, with the learned potential PET-MAD choosing the steps, 2 runs (106 atoms): 1,301 to 1,922 s each on 16 vCPUs (AMD EPYC).", "rev-vdW-DF2 relaxation of a slab in our DFT code (96 atoms): 58 s on 16 vCPUs (AMD EPYC).", "rev-vdW-DF2 single point on a slab in our DFT code, with a search for lower electronic states, 3 runs (96 to 106 atoms): 37 to 484 s each on 16 vCPUs (AMD EPYC).", "r²SCAN+rVV10 single point on a slab in our DFT code, with a search for lower electronic states, 2 runs (96 to 106 atoms): 276 to 350 s each on 16 vCPUs (AMD EPYC).", "optB88-vdW single point on a slab in our DFT code, with a search for lower electronic states, 2 runs (96 to 106 atoms): 70 to 148 s each on 16 vCPUs (AMD EPYC).", "RPBE single point on a slab in our DFT code, with a search for lower electronic states, 2 runs (96 to 106 atoms): 52 to 81 s each on 16 vCPUs (AMD EPYC).", "searches for saddles and their ends with a learned potential, and not DFT (106 atoms): 18 s on one shared H100.", "rev-vdW-DF2 force constants of an adsorbate by finite differences in our DFT code, 2 runs (106 atoms): 886 to 1,042 s each on 16 vCPUs (AMD EPYC)."]}